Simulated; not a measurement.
{"formula": "Rb4CeDy3S8", "space_group": "R-3m", "property": "electric field gradients and quadrupole couplings", "method": {"name": "r²SCAN+rVV10", "program": "our DFT code", "known_error": "In our tests on 74 crystals, none a known magnet or with a U, 83 quadrupole couplings lay typically 10% from the measured ones, but small ones can be far off, and in four salts with nearly degenerate d orbitals Fe's Mössbauer splittings were mostly 1.6 to 3 times too large."}, "notes": ["The gradients are for atoms at rest. Vzz is the tensor's principal value of largest size. A coupling is the size of eQVzz/h, for the isotope's tabulated quadrupole moment Q (Stone, IAEA, INDC(NDS)-0833, 2021). A site's number counts its element's sites in the structure's order.", "Spin–orbit coupling is left out, which can move the gradients at and beside Ce. In our tests it moved some heavy elements' by next to nothing, and Bi's in Bi₂Se₃ by over half.", "The gradients are those of the magnetic state, whose order, uneven filling of the orbitals or slight distortion can give a site a gradient or an asymmetry that the structure's symmetry forbids. Where it makes a site's atoms differ, the largest is given. An NQR line leaves out the hyperfine field of that order, which would split it.", "Any hyperfine field from the 4f moments of Dy is left out.", "The remaining notes are on the crystal's structure and ground state.", "Dy is calculated as trivalent, with its 4f electrons held in the core, so their moment and levels are left out. Its PAW file is pslibrary's, regenerated with an added f projector that was set by agreement with VASP.", "r²SCAN leaves the 4f electron of trivalent Ce at the Fermi level, which can make an insulator a metal. A partly filled 4f shell has several states in r²SCAN, and a calculation can end in one that is up to 0.1 eV per atom above the lowest.", "Beside the open 4f shell of trivalent Ce, Eu or Yb, the gap in r²SCAN+rVV10 usually opens at the 4f levels, and was 4 to 8 times too narrow in our tests on five oxides.", "r²SCAN+rVV10 can choose the wrong magnetic order, or give one to a crystal that really has none."], "caution": "The crystal's structure or ground state is in some doubt; see the notes after the results.", "structure": {"cell": {"a": 8.176, "c": 22.825}, "sites": [["Rb", "3a", 0, 0, 0], ["Rb", "9e", 0.5, 0, 0], ["Ce", "3b", 0, 0, 0.5], ["Dy", "9d", 0.5, 0, 0.5], ["S", "6c", 0, 0, 0.231], ["S", "18h", 0.1621, 0.8379, 0.1015]], "relaxed_in": "r²SCAN+rVV10", "starting_structure": "a calculated one from the Alexandria database"}, "values": {"sites": {"Rb1": {"Vzz_1e21_V_per_m2": -7.25, "asymmetry": 0.0, "Vzz_axis": "along c", "isotope": "87Rb", "quadrupole_coupling_size_MHz": 23.4, "highest_NQR_line_MHz": 11.7}, "Rb2": {"Vzz_1e21_V_per_m2": -6.27, "asymmetry": 0.06, "Vzz_axis": "along c", "isotope": "87Rb", "quadrupole_coupling_size_MHz": 20.2, "highest_NQR_line_MHz": 10.1}, "Ce": {"Vzz_1e21_V_per_m2": null}, "Dy": {"Vzz_1e21_V_per_m2": null}, "S1": {"Vzz_1e21_V_per_m2": -0.51, "asymmetry": 0.0, "isotope": "33S", "quadrupole_coupling_size_MHz": 0.855, "highest_NQR_line_MHz": 0.428}, "S2": {"Vzz_1e21_V_per_m2": -1.28, "asymmetry": 0.27, "isotope": "33S", "quadrupole_coupling_size_MHz": 2.14, "highest_NQR_line_MHz": 1.08}}}, "ground_state": {"method": "r²SCAN+rVV10", "program": "our DFT code", "energy_above_hull_meV_per_atom": 6, "magnetic_order_without_the_4f_moments_of_Dy": "ferromagnetic", "kind_of_order_is_decided_in_this_method": false}, "notes_on_the_results": {"notes": ["In 10²¹ V/m², Vzz comes out as +5.45 (asymmetry 0.00) at Ce. That isn't given as a value, since the f shell may be partly filled, and this calculation can't be relied on for which of its orbitals are filled.", "In 10²¹ V/m², Vzz comes out as +4.87 (asymmetry 0.25) at Dy. That isn't given as a value, since the 4f electrons are frozen as a round shell, which leaves out their own gradient.", "The remaining notes are on the crystal's structure and ground state.", "The magnetic order is undecided, since the lowest states are too close to rank with confidence."]}, "run_times": {"this_property": ["Our DFT code, r²SCAN+rVV10 single point with electric field gradients (16 atoms, 128 k-points, spin-polarised): 19 s on 16 vCPUs (AMD EPYC)."]}}